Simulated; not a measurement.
{"formula": "Nb2MoIr", "space_group": "P4/mmm", "property": "Bader charges", "method": {"name": "r²SCAN, with Bader's analysis of the density", "program": "our DFT code", "known_error": "In our tests on over 100 crystals, our DFT code's and VASP's mean charges of an element differed by 0.01 e in the median, and by about 0.3 e at most, in perchlorates, where our DFT code's match a calculation with all the electrons."}, "notes": ["A Bader charge is not an oxidation state: in a salt it's usually smaller, and in an alloy it also counts how the atoms share the space.", "Our own script averages the atoms' charges, and gives any maximum of the density on a bond between two like atoms of a non-metal or metalloid to those atoms.", "Electrons between the atoms, as in an electride, count as an atom's unless the density has a maximum there.", "The values leave out spin–orbit coupling."], "structure": {"cell": {"a": 4.46, "c": 3.295}, "sites": [["Nb", "2e", 0, 0.5, 0.5], ["Mo", "1a", 0, 0, 0], ["Ir", "1c", 0.5, 0.5, 0]], "relaxed_in": "r²SCAN", "starting_structure": "a calculated one from the Alexandria database"}, "values": {"mean_charges_e": {"Nb": 1.06, "Mo": -0.34, "Ir": -1.77}, "mean_basin_volumes_Å3": {"Nb": 13.5, "Mo": 17.1, "Ir": 21.4}}, "ground_state": {"method": "r²SCAN", "program": "our DFT code", "energy_above_hull_meV_per_atom": 50, "magnetic_order": "none"}, "run_times": {"this_property": ["Our DFT code, r²SCAN single point with Bader charges (4 atoms, 3,146 k-points): 24 s on 4 vCPUs (AMD EPYC)."]}}